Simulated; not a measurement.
{"formula": "Mg2P2Se6", "space_group": "R-3", "property": "band gap under pressure", "method": {"name": "r²SCAN+rVV10, from cells of slightly less and more volume with the shape and atoms relaxed, at 0 K", "program": "dft", "known_error": "In our tests of r²SCAN on nine mostly stiff crystals without moments, the gap's dE/d ln V was on average 1.0 eV from the measured one and its dE/dP 7 meV per GPa, though a soft crystal's error per GPa can be many times that."}, "notes": ["Its molecules, chains or layers are only weakly bound to one another, so the modulus, and any slope per GPa, is rough.", "The remaining notes are on the crystal's structure and ground state.", "The gap in r²SCAN+rVV10 is typically 20 to 30% too narrow, by our tests."], "caution": "Some of these results are doubtful; see the notes after them.", "structure": {"cell": {"a": 6.394, "c": 20.234}, "sites": [["Mg", "6c", 0, 0, 0.1677], ["P", "6c", 0, 0, 0.4451], ["Se", "18f", 0.0016, 0.3384, 0.2514]], "relaxed_in": "r²SCAN+rVV10", "starting_structure": "a measured one from the Crystallography Open Database"}, "values": {"gap_slope_with_pressure_meV_per_GPa": -13.3, "gap_slope_with_log_volume_eV": 0.3, "least_direct_gap_slope_with_log_volume_eV": 0.29, "hydrostatic_bulk_modulus_GPa": 22.8}, "ground_state": {"method": "r²SCAN+rVV10", "program": "dft", "energy_above_hull_meV_per_atom": 0, "band_gap_eV": 2.44, "magnetic_order": "none"}, "notes_on_the_results": {"notes": ["With 2% less and more volume (steps of 0.02 in ln V), and the shape and atoms relaxed, the pressure changes by +0.50 and −0.41 GPa, which is a bulk modulus of 22.8 GPa. Each 1% of volume changes a by 0.15% and c by 0.71%.", "The r²SCAN+rVV10 gap changes by −7 meV when squeezed and by +5 meV when stretched, so dE/d ln V is 0.30 eV and dE/dP is −13.3 meV per GPa.", "The gap stays direct, so the least direct gap has nearly the same slope.", "A slope of under 1 eV in the volume is within the method's error, so even its sign is unsure."]}, "run_times": {"this_property": ["r²SCAN+rVV10 relaxation in a fixed cell, 7 runs (10 atoms, 196 k-points): from 9 s (1 step) to 63 s (6 steps) on 16 vCPUs, summing to 2.9 min.", "r²SCAN+rVV10 single point with band energies, 3 runs (10 atoms, 50 k-points): from 16 s (bands at 42 k-points) to 27 s (bands at 43 k-points) on 4 vCPUs (Intel Xeon), summing to 68 s.", "Together these used 51 vCPU-minutes."]}}